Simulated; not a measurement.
{"formula": "SrYAgS3", "space_group": "C2/m", "property": "infrared spectrum", "method": {"name": "r²SCAN, from the harmonic vibrations at Γ and the Born charges", "program": "dft", "known_error": "In our tests of r²SCAN on 200 measured infrared and Raman lines of 41 crystals, half of the frequencies were within 1.6% and nine in ten within 7%, soft ones worst, but no intensity was compared with a measurement."}, "notes": ["By symmetry, the optical modes are 10Ag + 5Bg, seen in Raman spectra alone; and 6Au + 12Bu, seen in infrared spectra alone.", "Only a few kinds of bond are examined in naming a mode's motion, so it may also stretch others.", "The lines are at their harmonic, transverse frequencies. Stability away from Γ wasn't calculated. Intensities are areas, averaged over directions and for a mole of the formula as it's written. A relative one has the largest as 100, and is null where symmetry forbids the line. Brackets give the direction of the field that is absorbed. Only the main shares of the kinetic energy are given.", "The remaining notes are on the crystal's structure and ground state.", "r²SCAN puts Cu's and Ag's filled d levels too high, so such a compound's gap is typically 0.6 to 1.1 eV too narrow, and can close."], "caution": "Some of these results are doubtful; see the notes after them.", "values": {"infrared_active_lines": 18, "strongest_line_cm-1": 185, "its_intensity_km_per_mol": 621, "total_intensity_km_per_mol": 2469, "highest_polar_longitudinal_frequency_cm-1": 314, "lines": [{"frequency_cm-1": 13, "symmetry": "Au (∥ b)", "relative_intensity": 0, "raman_active": false, "kinetic_energy": "Ag 68%"}, {"frequency_cm-1": 48, "symmetry": "Ag", "relative_intensity": null, "raman_active": true, "kinetic_energy": "Ag 95%"}, {"frequency_cm-1": 52, "symmetry": "Bu (⊥ b)", "relative_intensity": 1, "raman_active": false, "kinetic_energy": "Ag 66%"}, {"frequency_cm-1": 57, "symmetry": "Bg", "relative_intensity": null, "raman_active": true, "kinetic_energy": "Ag 100%"}, {"frequency_cm-1": 57, "symmetry": "Bu (⊥ b)", "relative_intensity": 0, "raman_active": false, "kinetic_energy": "Ag 56%, Sr 19%"}, {"frequency_cm-1": 74, "symmetry": "Ag", "relative_intensity": null, "raman_active": true, "kinetic_energy": "Sr 54%, Y 32%"}, {"frequency_cm-1": 78, "symmetry": "Au (∥ b)", "relative_intensity": 0, "raman_active": false, "kinetic_energy": "Sr 40%, Y 36%, S 23%"}, {"frequency_cm-1": 81, "symmetry": "Bu (⊥ b)", "relative_intensity": 0, "raman_active": false, "kinetic_energy": "Sr 49%, Y 33%, S 15%"}, {"frequency_cm-1": 83, "symmetry": "Bg", "relative_intensity": null, "raman_active": true, "kinetic_energy": "Y 49%, Sr 35%, S 16%"}, {"frequency_cm-1": 102, "symmetry": "Bg", "relative_intensity": null, "raman_active": true, "kinetic_energy": "Sr 63%, Y 34%"}, {"frequency_cm-1": 109, "symmetry": "Ag", "relative_intensity": null, "raman_active": true, "kinetic_energy": "Ag 53%, Sr 32%"}, {"frequency_cm-1": 129, "symmetry": "Ag", "relative_intensity": null, "raman_active": true, "kinetic_energy": "Ag 43%, Sr 26%, Y 24%"}, {"frequency_cm-1": 135, "symmetry": "Bu (⊥ b)", "relative_intensity": 26, "raman_active": false, "kinetic_energy": "Sr 56%, S 26%, Y 17%"}, {"frequency_cm-1": 139, "symmetry": "Ag", "relative_intensity": null, "raman_active": true, "kinetic_energy": "Sr 65%, Y 21%"}, {"frequency_cm-1": 168, "symmetry": "Au (∥ b)", "relative_intensity": 11, "raman_active": false, "kinetic_energy": "S 79%, Sr 19%"}, {"frequency_cm-1": 169, "symmetry": "Ag", "relative_intensity": null, "raman_active": true, "kinetic_energy": "Y 53%, S 28%, Sr 17%"}, {"frequency_cm-1": 174, "symmetry": "Bu (⊥ b)", "relative_intensity": 50, "raman_active": false, "kinetic_energy": "S 84%", "motion": "stretches Ag–S"}, {"frequency_cm-1": 185, "symmetry": "Au (∥ b)", "relative_intensity": 100, "raman_active": false, "kinetic_energy": "S 75%, Y 22%", "motion": "stretches Ag–S"}, {"frequency_cm-1": 186, "symmetry": "Bu (⊥ b)", "relative_intensity": 75, "raman_active": false, "kinetic_energy": "S 70%, Y 24%"}, {"frequency_cm-1": 203, "symmetry": "Bu (⊥ b)", "relative_intensity": 14, "raman_active": false, "kinetic_energy": "S 89%"}, {"frequency_cm-1": 203, "symmetry": "Bg", "relative_intensity": null, "raman_active": true, "kinetic_energy": "S 87%"}, {"frequency_cm-1": 207, "symmetry": "Au (∥ b)", "relative_intensity": 20, "raman_active": false, "kinetic_energy": "S 90%", "motion": "stretches Ag–S"}, {"frequency_cm-1": 209, "symmetry": "Au (∥ b)", "relative_intensity": 13, "raman_active": false, "kinetic_energy": "S 96%"}, {"frequency_cm-1": 210, "symmetry": "Ag", "relative_intensity": null, "raman_active": true, "kinetic_energy": "S 81%, Y 17%"}, {"frequency_cm-1": 221, "symmetry": "Bg", "relative_intensity": null, "raman_active": true, "kinetic_energy": "S 94%"}, {"frequency_cm-1": 234, "symmetry": "Bu (⊥ b)", "relative_intensity": 31, "raman_active": false, "kinetic_energy": "S 78%, Y 20%"}, {"frequency_cm-1": 236, "symmetry": "Ag", "relative_intensity": null, "raman_active": true, "kinetic_energy": "S 90%"}, {"frequency_cm-1": 238, "symmetry": "Bu (⊥ b)", "relative_intensity": 43, "raman_active": false, "kinetic_energy": "S 73%, Y 22%"}, {"frequency_cm-1": 253, "symmetry": "Ag", "relative_intensity": null, "raman_active": true, "kinetic_energy": "S 73%, Y 26%"}, {"frequency_cm-1": 266, "symmetry": "Bu (⊥ b)", "relative_intensity": 3, "raman_active": false, "kinetic_energy": "S 95%"}, {"frequency_cm-1": 281, "symmetry": "Ag", "relative_intensity": null, "raman_active": true, "kinetic_energy": "S 96%"}, {"frequency_cm-1": 295, "symmetry": "Bu (⊥ b)", "relative_intensity": 3, "raman_active": false, "kinetic_energy": "S 93%", "motion": "stretches Ag–S"}, {"frequency_cm-1": 295, "symmetry": "Bu (⊥ b)", "relative_intensity": 6, "raman_active": false, "kinetic_energy": "S 97%"}]}, "structure": {"cell": {"a": 17.332, "b": 3.971, "c": 8.362, "beta": 103.61}, "sites": [["Ag", "4i", 0.021, 0, 0.7119], ["Sr", "4i", 0.3668, 0, 0.9297], ["Y", "4i", 0.3354, 0, 0.4137], ["S", "2a", 0, 0, 0], ["S", "2d", 0, 0.5, 0.5], ["S", "4i", 0.1724, 0, 0.3614], ["S", "4i", 0.1802, 0, 0.819]], "relaxed_in": "r²SCAN", "starting_structure": "a calculated one, made by putting other elements into a structure from the Materials Project or the Crystallography Open Database and relaxing it with the learned potential PET-OMat"}, "ground_state": {"method": "r²SCAN", "program": "dft", "energy_above_hull_meV_per_atom": 4, "magnetic_order": "none"}, "notes_on_the_results": {"notes": ["The Born charges, as means over directions and each element's atoms, are 1.11 for Ag, 2.63 for Sr, 3.72 for Y and −2.49 for S. A line's dipole needn't follow from the mean Born charges, since their principal values run from 2.80 to 4.19 for Y and from −3.47 to −1.61 for S.", "The lowest vibration at Γ, at 13 cm⁻¹, is too near zero to tell whether the crystal would distort."]}, "run_times": {"this_property": ["r²SCAN DFPT Γ-point phonons, permittivity and Born charges with their ground state (12 atoms, 96 k-points, further k-points of its own for the field's response): 6.5 min on 4 vCPUs (Intel Xeon Platinum 8488C).", "r²SCAN DFPT Γ-point phonons with their ground state (12 atoms, 405 k-points): 2.5 min on 16 vCPUs (Intel Xeon).", "Together these used 65 vCPU-minutes."]}}